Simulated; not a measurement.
{"formula": "C10H10Cl2", "space_group": "P2_1", "property": "band gap under pressure", "method": {"name": "r²SCAN+rVV10, from cells of slightly less and more volume with the shape and atoms relaxed, at 0 K", "program": "dft", "known_error": "In our tests of r²SCAN on nine mostly stiff crystals without moments, the gap's dE/d ln V was on average 1.0 eV from the measured one and its dE/dP 7 meV per GPa, though a soft crystal's error per GPa can be many times that."}, "notes": ["Its molecules, chains or layers are only weakly bound to one another, so the modulus, and any slope per GPa, is rough.", "The remaining notes are on the crystal's structure and ground state.", "In a crystal of molecules, the gap in r²SCAN+rVV10 was typically 35 to 45% narrower than by G₀W₀ in our tests."], "structure": {"cell": {"a": 7.267, "b": 7.596, "c": 8.024, "beta": 101.48}, "sites": [["C", "2a", 0.0016, 0, 0.0685], ["C", "2a", 0.0402, 0.5593, 0.762], ["C", "2a", 0.1311, 0.0461, 0.3795], ["C", "2a", 0.1804, 0.076, 0.0323], ["C", "2a", 0.212, 0.0755, 0.8662], ["C", "2a", 0.2956, 0.1517, 0.342], ["C", "2a", 0.3207, 0.1431, 0.1619], ["C", "2a", 0.3776, 0.1403, 0.8291], ["C", "2a", 0.4878, 0.2069, 0.124], ["C", "2a", 0.4832, 0.7064, 0.0413], ["H", "2a", 0.0123, 0.8561, 0.0688], ["H", "2a", 0.0819, 0.6983, 0.7682], ["H", "2a", 0.1162, 0.5314, 0.0349], ["H", "2a", 0.0999, 0.0838, 0.5016], ["H", "2a", 0.1025, 0.0238, 0.766], ["H", "2a", 0.156, 0.4839, 0.7297], ["H", "2a", 0.3546, 0.7585, 0.0704], ["H", "2a", 0.4002, 0.1394, 0.6997], ["H", "2a", 0.4254, 0.1191, 0.4303], ["H", "2a", 0.4064, 0.76, 0.7737], ["Cl", "2a", 0.21, 0.8175, 0.4077], ["Cl", "2a", 0.2528, 0.3831, 0.3971]], "relaxed_in": "r²SCAN+rVV10", "starting_structure": "a measured one from the Crystallography Open Database"}, "values": {"gap_slope_with_pressure_meV_per_GPa": -131, "gap_slope_with_log_volume_eV": 1.62, "least_direct_gap_slope_with_log_volume_eV": 1.03, "hydrostatic_bulk_modulus_GPa": 12.4}, "ground_state": {"method": "r²SCAN+rVV10", "program": "dft", "energy_above_hull_meV_per_atom": 111, "band_gap_eV": 3.84, "magnetic_order": "none"}, "notes_on_the_results": {"notes": ["With 2% less and more volume (steps of 0.02 in ln V), and the shape and atoms relaxed, the pressure changes by +0.27 and −0.22 GPa, which is a bulk modulus of 12.4 GPa. Each 1% of volume changes a by 0.38%, b by 0.30% and c by 0.31%, and the angles too.", "The r²SCAN+rVV10 gap changes by −32 meV when squeezed and by +33 meV when stretched, so dE/d ln V is 1.62 eV and dE/dP is −131.0 meV per GPa.", "The least direct gap changes by −20 meV when squeezed and by +21 meV when stretched, so its dE/d ln V is 1.03 eV and its dE/dP is −83.2 meV per GPa."]}, "run_times": {"this_property": ["r²SCAN+rVV10 relaxation in a fixed cell, 9 runs (44 atoms, 90 k-points): from 17 s (1 step) to 2.4 min (8 steps) on 16 vCPUs, summing to 8.7 min.", "r²SCAN+rVV10 single point with band energies, 3 runs (44 atoms, 24 k-points): from 12 s to 26 s (both of those: bands at 35 k-points) on 16 vCPUs, summing to 64 s.", "Together these used 2.6 vCPU-hours."]}}